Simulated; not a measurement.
{"formula": "CaReO3", "space_group": "Imm2", "property": "electric field gradients and quadrupole couplings", "method": {"name": "r²SCAN", "program": "dft", "known_error": "In our tests on 74 crystals, 83 quadrupole couplings of various elements lay typically 10% from the measured ones, and within 25% four times in five, though small ones can be far off."}, "notes": ["The gradients are for atoms at rest. Vzz is the tensor's principal value of largest size. A coupling is the size of eQVzz/h, for the isotope's tabulated quadrupole moment Q (Stone, IAEA, INDC(NDS)-0833, 2021). A site's number counts its element's sites in the structure's order. The gradients are calculated with harder PAW data than usual, which can change the gradients at elements other than Re by about a tenth.", "Spin–orbit coupling is left out, which can move the gradients at and beside Re. In our tests it moved some heavy elements' by next to nothing, and Bi's in Bi₂Se₃ by over half.", "The remaining notes are on the crystal's structure and ground state.", "The gap in r²SCAN is typically 20 to 30% too narrow, by our tests."], "caution": "Some of these results are doubtful; see the notes after them.", "values": {"sites": {"Ca": {"Vzz_1e21_V_per_m2": 2.28, "asymmetry": 0.5, "isotope": "43Ca", "quadrupole_coupling_size_MHz": 2.25, "highest_NQR_line_MHz": 0.47}, "Re": {"Vzz_1e21_V_per_m2": 28.8, "asymmetry": 0.91, "Vzz_axis": "at 88° to its shortest bond (to O)", "isotope": "187Re", "quadrupole_coupling_size_MHz": 1352, "highest_NQR_line_MHz": 363}, "O1": {"Vzz_1e21_V_per_m2": -5.75, "asymmetry": 0.63, "isotope": "17O", "quadrupole_coupling_size_MHz": 3.56, "highest_NQR_line_MHz": 1.0}, "O2": {"Vzz_1e21_V_per_m2": -4.37, "asymmetry": 0.78, "isotope": "17O", "quadrupole_coupling_size_MHz": 2.71, "highest_NQR_line_MHz": 0.742}}}, "structure": {"cell": {"a": 6.115, "b": 10.146, "c": 5.072}, "sites": [["Ca", "4d", 0, 0.1787, 0], ["Re", "4c", 0.313, 0, 0.4866], ["O", "4c", 0.229, 0, 0.1455], ["O", "8e", 0.2496, 0.344, 0.1444]], "relaxed_in": "r²SCAN", "starting_structure": "a calculated one from the Alexandria database"}, "ground_state": {"method": "r²SCAN", "program": "dft", "energy_above_hull_meV_per_atom": 84, "magnetic_order": "none"}, "notes_on_the_results": {"notes": ["By Löwdin's projections, Re's d orbitals hold 5.12 electrons, and dxy + dx²−y² − (dxz + dyz)/2 − dz² is −0.64, with z along the axis of Vzz. These counts move charge from anions to cations, so they compare only between sites with like neighbours, and to about 0.03 electron. A positive imbalance makes Vzz more positive, but uneven p orbitals, which aren't counted, often outweigh it.", "Where the asymmetry is near 1, Vzz's sign and axis say little.", "The remaining notes are on the crystal's structure and ground state.", "The crystal lies 84 meV per atom above another structure of this formula, one from our own calculations in space group Cmcm."]}, "run_times": {"this_property": ["r²SCAN single point with electric field gradients (10 atoms, 240 k-points, 800 eV cutoff): 61 s on 4 vCPUs (Intel Xeon).", "r²SCAN single point (10 atoms, 240 k-points): 11 s on 4 vCPUs (AMD EPYC).", "Together these used 4.8 vCPU-minutes."]}}